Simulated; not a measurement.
{"formula": "SrCuCrSe3", "space_group": "Cmcm", "property": "band gap", "method": {"name": "HSE06, without phonons or spin–orbit coupling", "program": "dft", "known_error": "In our tests on 44 magnetic insulators of 3d metals, HSE06 missed the measured gap, mostly an edge of absorption, by 0.7 eV on average, and was usually too wide."}, "notes": ["The least direct gap is taken within one spin.", "HSE06's band edges were sought on its k-mesh, at points where the ground state's bands lie at or near their edges, and where its own levels pointed to a narrower gap. So a place that symmetry doesn't fix is usually taken from those bands, and is only rough.", "HSE06 can open a false gap in a magnetic chalcogenide, pnictide or intermetallic compound of V, Cr, Fe, Co or Ni that is really a metal, or make a real gap far too wide: in one of our tests three times the measured one.", "Coordinates of k are in the reciprocal axes of the conventional cell.", "The remaining notes are on the crystal's structure and ground state.", "r²SCAN can give a metal moments that are too large, or that the real one lacks, and can choose the wrong order."], "caution": "The crystal's structure or ground state is in some doubt; see the notes after the results.", "structure": {"cell": {"a": 3.936, "b": 13.107, "c": 9.918}, "sites": [["Sr", "4c", 0, 0.2455, 0.25], ["Cu", "4c", 0, 0.5336, 0.25], ["Cr", "4a", 0, 0, 0], ["Se", "4c", 0, 0.9287, 0.25], ["Se", "8f", 0, 0.3706, 0.5445]], "relaxed_in": "r²SCAN", "starting_structure": "a calculated one from the Open Quantum Materials Database"}, "values": {"band_gap_eV": 0.29, "gap_type": "indirect", "valence_top_at": "Γ", "conduction_bottom_at": "near k = (0.44, 0.75, 0)", "least_direct_gap_eV": 0.66, "least_direct_gap_at": "Γ"}, "ground_state": {"method": "r²SCAN", "program": "dft", "energy_above_hull_meV_per_atom": 65, "band_gap_eV": 0.0, "magnetic_order": "ferromagnetic", "kind_of_order_is_decided_in_this_method": false}, "notes_on_the_results": {"notes": ["Both edges belong to the majority spin.", "The remaining notes are on the crystal's structure and ground state.", "The magnetic order is undecided, since the lowest states are too close to rank with confidence.", "The ground state's bands, in r²SCAN, touch or overlap only slightly, and that functional can close a real gap."]}, "run_times": {"this_property": ["HSE06 single point with band energies, 2 runs (12 atoms, 81 k-points, spin-polarised): 78 s (bands at 7 k-points) and 82 s (bands at 5 k-points) on 16 vCPUs (AMD EPYC).", "HSE06 single point with band energies (12 atoms, 81 k-points, bands at 7 k-points, spin-polarised): 72 s on 32 vCPUs (AMD EPYC).", "PBEsol+U single point, 2 runs (12 atoms, 12 k-points, spin-polarised): 7 to 11 s each on 4 vCPUs (AMD EPYC).", "PBEsol+U search for the lowest filling of the orbitals (12 atoms, 12 k-points, spin-polarised, light settings): 85 s on 4 vCPUs (AMD EPYC).", "Together these used 88 vCPU-minutes."]}}